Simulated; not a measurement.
{"formula": "LaMgInTe3", "space_group": "Cmcm", "property": "effective masses", "method": {"name": "r²SCAN+rVV10 without spin–orbit coupling or phonons, as the bare bands' conductivity masses, averaged over each edge's carriers at 300 K", "program": "The DFT code and BoltzTraP2 26.3.1", "known_error": "In our tests against HSE06 with spin–orbit coupling, r²SCAN's mean masses were 8% off for the electrons of 12 semiconductors and 13% off for the holes of nine, which were mostly too light."}, "notes": ["A carrier's mass is the harmonic mean over directions.", "The distance to the next band is the least at one k-point, among the states within 0.1 eV of the edge.", "Spin–orbit coupling on its heavy atoms can change the masses markedly.", "Coordinates of k are in the reciprocal axes of the conventional cell.", "The remaining notes are on the crystal's structure and ground state.", "The gap in r²SCAN+rVV10 is typically 20 to 30% too narrow, by our tests."], "structure": {"cell": {"a": 4.605, "b": 14.838, "c": 12.222}, "sites": [["La", "4a", 0, 0, 0], ["Mg", "4c", 0, 0.4668, 0.25], ["In", "4c", 0, 0.758, 0.25], ["Te", "4c", 0, 0.0789, 0.25], ["Te", "8f", 0, 0.3583, 0.0663]], "relaxed_in": "r²SCAN+rVV10", "starting_structure": "a calculated one from the Open Quantum Materials Database"}, "values": {"electron_mass_mₑ": 0.67, "electron_masses_by_direction_mₑ": {"along a": 0.45, "along b": 0.72, "along c": 1.2}, "electron_density_of_states_mass_mₑ": 1.3, "effective_density_of_conduction_states_at_300_K_per_cm3": 3.8e+19, "conduction_bottom_at": "zone-boundary point k = (0, 1, 0)", "distance_to_the_next_conduction_band_eV": 0.0, "hole_mass_mₑ": 0.61, "hole_masses_by_direction_mₑ": {"along a": 0.33, "along c": 1.0, "along b": 1.1}, "hole_density_of_states_mass_mₑ": 1.1, "effective_density_of_valence_states_at_300_K_per_cm3": 2.8e+19, "valence_top_at": "near k = (0, 0.5, 0)", "distance_to_the_next_valence_band_eV": 0.27}, "ground_state": {"method": "r²SCAN+rVV10", "program": "dft", "energy_above_hull_meV_per_atom": 130, "magnetic_order": "none"}, "run_times": {"this_property": ["r²SCAN+rVV10 single point with band energies, 6 runs (12 atoms, 24 k-points): from 10 s (bands at 34 k-points) to 29 s (bands at 320 k-points) on 16 vCPUs (AMD EPYC), summing to 2.2 min.", "r²SCAN+rVV10 single point with band energies (12 atoms, 24 k-points, bands at 1 k-point): 15 s on 4 vCPUs (AMD EPYC).", "BoltzTraP2, band interpolation and Boltzmann transport (12 atoms, 6 bands, 693 irreducible k-points): 15 s on 4 vCPUs (AMD EPYC).", "Together these used 37 vCPU-minutes."]}}